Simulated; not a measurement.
{"formula": "LaAgIn2", "space_group": "Cmcm", "property": "plasma frequency and Fermi velocity", "method": {"name": "r²SCAN", "program": "The DFT code and BoltzTraP2 26.3.1", "known_error": "In our tests on 28 metals, its plasma frequencies missed the measured ones by 13% in the median and were mostly too high, most of all in the magnets Fe and FeSn, at 1.7 and 2.6 times the measured."}, "notes": ["BoltzTraP2 interpolated the bands from 478 irreducible k-points. The sums over the Fermi surface are at 300 K, without spin–orbit coupling. The plasma frequency is Drude's, unscreened. All electrons are taken to have one mean free path λ, which isn't calculated. Correlations that make electrons heavier are left out."], "values": {"plasma_frequency_eV": 3.29, "rms_fermi_velocity_1e5_m_per_s": 4.4, "resistivity_times_mean_free_path_1e-16_ohm_m2": 22.9, "lowest_plasma_frequency_eV": 2.95, "highest_plasma_frequency_eV": 3.63, "resistivity_times_mean_free_path_along_best_axis_1e-16_ohm_m2": 18.8, "resistivity_times_mean_free_path_along_worst_axis_1e-16_ohm_m2": 29.7}, "structure": {"cell": {"a": 4.893, "b": 11.24, "c": 7.319}, "sites": [["La", "4c", 0, 0.0923, 0.25], ["Ag", "4c", 0, 0.7998, 0.25], ["In", "8f", 0, 0.3733, 0.0501]], "relaxed_in": "r²SCAN", "starting_structure": "a calculated one from the Alexandria database"}, "ground_state": {"method": "r²SCAN", "program": "dft", "energy_above_hull_meV_per_atom": 6, "magnetic_order": "none"}, "notes_on_the_results": {"notes": ["The plasma frequency is 3.63 eV along b, 3.25 along c and 2.95 along a, with a root mean square of 3.29. On their own k-mesh, these sums have 0.54 states per eV and atom at the Fermi level.", "The resistivity times λ is 18.8 × 10⁻¹⁶ Ω m² along b, 22.6 along c and 29.7 along a, with a harmonic mean of 22.9."]}, "run_times": {"this_property": ["r²SCAN single point with band energies (8 atoms, 240 k-points, bands at 90 k-points): 26 s on 4 vCPUs (AMD EPYC).", "r²SCAN single point with band energies, 4 runs (8 atoms, 240 k-points): from 12 s (bands at 192 k-points) to 16 s (bands at 320 k-points) on 16 vCPUs (AMD EPYC), summing to 59 s.", "BoltzTraP2, band interpolation and Boltzmann transport, 3 runs (8 atoms): from 3 s (4 bands, 90 irreducible k-points) to 6 s (6 bands, 478 irreducible k-points) on 4 vCPUs (AMD EPYC), summing to 12 s.", "Together these used 18 vCPU-minutes."]}}